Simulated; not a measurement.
{"formula": "C18H10Ca2CuO14", "space_group": "P-1", "property": "electric field gradients and quadrupole couplings", "method": {"name": "r²SCAN+rVV10", "program": "dft", "known_error": "In our tests on 74 crystals, none a known magnet or with a U, 83 quadrupole couplings lay typically 10% from the measured ones, but small ones can be far off, and in four salts with nearly degenerate d orbitals Fe's Mössbauer splittings were mostly 1.6 to 3 times too large."}, "notes": ["The gradients are for atoms at rest. Vzz is the tensor's principal value of largest size. A coupling is the size of eQVzz/h, for the isotope's tabulated quadrupole moment Q (Stone, IAEA, INDC(NDS)-0833, 2021). A site's number counts its element's sites in the structure's order.", "The gradients are those of the magnetic state, whose order, uneven filling of the orbitals or slight distortion can give a site a gradient or an asymmetry that the structure's symmetry forbids. Where it makes a site's atoms differ, the largest is given. An NQR line leaves out the hyperfine field of that order, which would split it.", "Our tests had no ²H. Where water or a CH₃, NH₃ or NH₄ group turns, a measured coupling is an average, and can be far smaller.", "The remaining notes are on the crystal's structure and ground state.", "r²SCAN binds monovalent Cu in oxides too weakly against divalent Cu and the metal, by about 0.1 eV for each Cu atom in our test against measurement. So it makes Cu₂O unstable against CuO and Cu, though the real one is stable.", "Without a U, the gap in r²SCAN+rVV10 of a compound with moments on an open d shell can be several times too narrow.", "r²SCAN+rVV10 can choose the wrong magnetic order, or give one to a crystal that really has none."], "caution": "Some of these results are doubtful; see the notes after them.", "structure": {"cell": {"a": 6.497, "b": 8.729, "c": 8.873, "alpha": 103.27, "beta": 110.47, "gamma": 92.68}, "sites": [["Ca", "2i", 0.3641, 0.206, 0.4122], ["Cu", "1a", 0, 0, 0], ["H", "2i", 0.0682, 1.0076, 0.6852], ["H", "2i", 0.1077, 0.8347, 0.6096], ["H", "2i", 0.1664, 0.3267, 0.7251], ["H", "2i", 0.3055, 0.5807, 0.2312], ["H", "2i", 0.3355, 0.8329, 0.8753], ["C", "2i", 0.1845, 0.292, 0.0309], ["C", "2i", 0.2099, 0.4377, 0.8212], ["C", "2i", 0.229, 0.4388, 0.9823], ["C", "2i", 0.2524, 0.5792, 0.7827], ["C", "2i", 0.268, 0.5722, 0.6169], ["C", "2i", 0.2904, 0.5817, 0.1058], ["C", "2i", 0.3019, 0.7226, 0.9043], ["C", "2i", 0.3219, 0.7235, 0.0662], ["C", "2i", 0.3754, 0.8746, 0.1978], ["O", "2i", 0.0057, 0.0993, 0.3738], ["O", "2i", 0.1084, 0.161, 0.9157], ["O", "2i", 0.2151, 0.3035, 0.1795], ["O", "2i", 0.2709, 0.4392, 0.5287], ["O", "2i", 0.301, 0.9988, 0.1558], ["O", "2i", 0.2884, 0.7025, 0.578], ["O", "2i", 0.4905, 0.8829, 0.3459]], "relaxed_in": "r²SCAN+rVV10", "starting_structure": "a measured one from the Crystallography Open Database"}, "values": {"sites": {"Ca": {"Vzz_1e21_V_per_m2": 1.43, "asymmetry": 0.21, "isotope": "43Ca", "quadrupole_coupling_size_MHz": 1.41, "highest_NQR_line_MHz": 0.302}, "Cu": {"Vzz_1e21_V_per_m2": -7.98, "asymmetry": 0.14, "Vzz_axis": "at 87° to its shortest bond (to O)", "isotope": "63Cu", "quadrupole_coupling_size_MHz": 42.5, "highest_NQR_line_MHz": 21.3}, "H1": {"Vzz_1e21_V_per_m2": 4.17, "asymmetry": 0.12, "isotope": "2H", "quadrupole_coupling_size_MHz": 0.288, "highest_NQR_line_MHz": 0.224}, "H2": {"Vzz_1e21_V_per_m2": 3.17, "asymmetry": 0.15, "isotope": "2H", "quadrupole_coupling_size_MHz": 0.219, "highest_NQR_line_MHz": 0.172}, "H3": {"Vzz_1e21_V_per_m2": 2.86, "asymmetry": 0.03, "isotope": "2H", "quadrupole_coupling_size_MHz": 0.198, "highest_NQR_line_MHz": 0.15}, "H4": {"Vzz_1e21_V_per_m2": 2.79, "asymmetry": 0.03, "isotope": "2H", "quadrupole_coupling_size_MHz": 0.193, "highest_NQR_line_MHz": 0.146}, "H5": {"Vzz_1e21_V_per_m2": 2.85, "asymmetry": 0.04, "isotope": "2H", "quadrupole_coupling_size_MHz": 0.197, "highest_NQR_line_MHz": 0.15}, "C1": {"Vzz_1e21_V_per_m2": 3.72, "asymmetry": 0.49}, "C2": {"Vzz_1e21_V_per_m2": 3.91, "asymmetry": 0.04}, "C3": {"Vzz_1e21_V_per_m2": 2.23, "asymmetry": 0.56}, "C4": {"Vzz_1e21_V_per_m2": 2.38, "asymmetry": 0.34}, "C5": {"Vzz_1e21_V_per_m2": 3.88, "asymmetry": 0.32}, "C6": {"Vzz_1e21_V_per_m2": 3.84, "asymmetry": 0.08}, "C7": {"Vzz_1e21_V_per_m2": 3.54, "asymmetry": 0.06}, "C8": {"Vzz_1e21_V_per_m2": 2.02, "asymmetry": 0.61}, "C9": {"Vzz_1e21_V_per_m2": 3.95, "asymmetry": 0.49}, "O1": {"Vzz_1e21_V_per_m2": -14.4, "asymmetry": 0.8, "isotope": "17O", "quadrupole_coupling_size_MHz": 8.93, "highest_NQR_line_MHz": 2.44}, "O2": {"Vzz_1e21_V_per_m2": 10.0, "asymmetry": 0.58, "isotope": "17O", "quadrupole_coupling_size_MHz": 6.22, "highest_NQR_line_MHz": 1.76}, "O3": {"Vzz_1e21_V_per_m2": -13.7, "asymmetry": 0.41, "isotope": "17O", "quadrupole_coupling_size_MHz": 8.5, "highest_NQR_line_MHz": 2.47}, "O4": {"Vzz_1e21_V_per_m2": -14.2, "asymmetry": 0.4, "isotope": "17O", "quadrupole_coupling_size_MHz": 8.77, "highest_NQR_line_MHz": 2.56}, "O5": {"Vzz_1e21_V_per_m2": 10.8, "asymmetry": 0.91, "isotope": "17O", "quadrupole_coupling_size_MHz": 6.68, "highest_NQR_line_MHz": 1.79}, "O6": {"Vzz_1e21_V_per_m2": -12.6, "asymmetry": 0.7, "isotope": "17O", "quadrupole_coupling_size_MHz": 7.82, "highest_NQR_line_MHz": 2.17}, "O7": {"Vzz_1e21_V_per_m2": -13.2, "asymmetry": 0.44, "isotope": "17O", "quadrupole_coupling_size_MHz": 8.16, "highest_NQR_line_MHz": 2.36}}}, "ground_state": {"method": "r²SCAN+rVV10", "program": "dft", "energy_above_hull_meV_per_atom": 148, "magnetic_order": "ferromagnetic", "kind_of_order_is_decided_in_this_method": false}, "notes_on_the_results": {"notes": ["By Löwdin's projections, Cu's d orbitals hold 9.29 electrons, and dxy + dx²−y² − (dxz + dyz)/2 − dz² is −0.59, with z along the axis of Vzz. These counts move charge from anions to cations, so they compare only between sites with like neighbours, and to about 0.03 electron. A positive imbalance makes Vzz more positive, but uneven p orbitals, which aren't counted, often outweigh it.", "Where the asymmetry is near 1, Vzz's sign and axis say little.", "The remaining notes are on the crystal's structure and ground state.", "The magnetic order is undecided, since the lowest states are too close to rank with confidence."]}, "run_times": {"this_property": ["r²SCAN+rVV10 single point with electric field gradients (45 atoms, 120 k-points, spin-polarised): 2.5 min on 16 vCPUs (AMD EPYC).", "r²SCAN+rVV10 single point (45 atoms, 120 k-points, spin-polarised): 1.9 min on 16 vCPUs (AMD EPYC).", "Together these used 71 vCPU-minutes."]}}